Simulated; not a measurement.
{"formula": "NaBiGeCl6", "space_group": "P4_2nm", "property": "orbital make-up of the electronic states", "method": {"name": "r²SCAN+rVV10, with Löwdin's projections of the states", "program": "our DFT code", "known_error": "In our tests on 61 crystals, our DFT code and VASP agreed within 0.05 eV on a centre and 1 point on a share nine times in ten, but another choice of orbitals often changes a share by 10 to 60% of itself, and typically moves a centre by 0.1 eV, or by 0.3 for an early metal's d and 0.7 for a metal's p."}, "notes": ["Our DFT code projects the states on free atoms' orbitals, made orthogonal by Löwdin's method, and our own script averages over energy, so counts and shares are approximate.", "A shell's centre is the mean energy of the middle 80% of its filled states, over all its element's atoms, and its marks are the means around their 10% and 90% points. Its count includes its share of the bonds, so a formally empty shell has one too.", "Energies are from the valence-band top, and states are counted down to −17 eV. A shell may have gaps between its marks, so its centre is a mean and needn't be a level. Weight in a distant band can pull a mark far out, and the centre too.", "The shares of the highest filled and the lowest empty state are means over any states that are degenerate with them. Those within 0.3 eV can differ, since a flatter band nearby can outweigh that state.", "The rest of the states lies in shells that aren't named, such as most elements' outer s, or in no orbital, as between the atoms. Most metals' empty p shells aren't projected on, so their neighbours' counts and shares take in part of that weight.", "These states are calculated without spin–orbit coupling, which would split Bi 6p.", "The remaining notes are on the crystal's structure and ground state.", "Without spin–orbit coupling, the gap in r²SCAN+rVV10 of a compound of Pb, Bi or Po can be far wider than the real one, as it is in PbTe and Bi₂Te₃.", "With spin–orbit coupling a gap in r²SCAN+rVV10 is usually too narrow, so it needn't be nearer the real one than the gap without."], "values": {"filled_shells": {"Bi 6s": {"electrons_per_atom": 2.0, "centre_eV": -9.66, "lower_mark_eV": -13.5, "upper_mark_eV": -2.2}, "Bi 6p": {"electrons_per_atom": 1.8, "centre_eV": null, "lower_mark_eV": null, "upper_mark_eV": -3.0}, "Ge 4s": {"electrons_per_atom": 2.0, "centre_eV": -5.74, "lower_mark_eV": -9.2, "upper_mark_eV": -0.4}, "Ge 4p": {"electrons_per_atom": 1.5, "centre_eV": null, "lower_mark_eV": null, "upper_mark_eV": -2.8}, "Cl 3p": {"electrons_per_atom": 5.5, "centre_eV": -2.51, "lower_mark_eV": -4.3, "upper_mark_eV": -1.4}}, "shares_within_0.3_eV_of_the_valence_band_top_percent": {"Cl 3p": 69, "Ge 4s": 24, "Bi 6s": 4, "Bi 6p": 1, "the rest": 2}, "shares_within_0.3_eV_of_the_conduction_band_bottom_percent": {"Bi 6p": 46, "Ge 4p": 25, "Cl 3p": 16, "the rest": 12}, "shares_of_the_highest_filled_state_percent": {"Cl 3p": 69, "Ge 4s": 22, "Bi 6s": 7, "Bi 6p": 1, "the rest": 1}, "shares_of_the_lowest_empty_state_percent": {"Bi 6p": 49, "Ge 4p": 26, "Cl 3p": 15, "the rest": 11}}, "structure": {"cell": {"a": 6.37, "c": 12.179}, "sites": [["Na", "2a", 0, 0, 0], ["Bi", "2a", 0, 0, 0.3328], ["Ge", "2a", 0, 0, 0.6663], ["Cl", "4c", 0.1956, 0.1956, 0.5045], ["Cl", "4c", 0.1991, 0.1991, 0.829], ["Cl", "4c", 0.2045, 0.2045, 0.1694]], "relaxed_in": "r²SCAN+rVV10", "starting_structure": "a calculated one from the Alexandria database"}, "ground_state": {"method": "r²SCAN+rVV10", "program": "our DFT code", "energy_above_hull_meV_per_atom": 39, "magnetic_order": "none"}, "notes_on_the_results": {"notes": ["Part of Bi 6p lies far down, among the s bands, which pull its lower mark down to −14.9 eV, and can pull its centre too, which comes out at −5.41 eV, so neither is given as a value.", "Part of Ge 4p lies far down, among the s bands, which pull its lower mark down to −14.9 eV, and can pull its centre too, which comes out at −5.30 eV, so neither is given as a value."]}, "run_times": {"this_property": ["Our DFT code, r²SCAN+rVV10 single point with density of states (18 atoms, 48 k-points, 405-point k-mesh for the density of states): 56 s on 16 vCPUs (Intel Xeon)."]}}